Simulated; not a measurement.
{"formula": "VPd14Sn", "space_group": "P4/mmm", "property": "plasma frequency and Fermi velocity", "method": {"name": "r²SCAN", "program": "The DFT code and BoltzTraP2 26.3.1", "known_error": "In our tests on 28 metals, its plasma frequencies missed the measured ones by 13% in the median and were mostly too high, most of all in the magnets Fe and FeSn, at 1.7 and 2.6 times the measured."}, "notes": ["BoltzTraP2 interpolated the bands from 10115 irreducible k-points. The sums over the Fermi surface are at 300 K, without spin–orbit coupling. The plasma frequency is Drude's, unscreened. All electrons are taken to have one mean free path λ, which isn't calculated. Correlations that make electrons heavier are left out.", "These are the figures of the magnetic order that is given, and can change much with that order.", "The remaining notes are on the crystal's structure and ground state.", "r²SCAN can give a metal moments that are too large, or that the real one lacks, and can choose the wrong order."], "structure": {"cell": {"a": 5.561, "c": 7.805}, "sites": [["V", "1a", 0, 0, 0], ["Pd", "1b", 0, 0, 0.5], ["Pd", "1d", 0.5, 0.5, 0.5], ["Pd", "2e", 0, 0.5, 0.5], ["Pd", "2f", 0, 0.5, 0], ["Pd", "8r", 0.2464, 0.2464, 0.2462], ["Sn", "1c", 0.5, 0.5, 0]], "relaxed_in": "r²SCAN", "starting_structure": "a calculated one from the Alexandria database"}, "values": {"plasma_frequency_eV": 3.81, "rms_fermi_velocity_1e5_m_per_s": 2.78, "resistivity_times_mean_free_path_1e-16_ohm_m2": 11.0, "lowest_plasma_frequency_eV": 3.22, "highest_plasma_frequency_eV": 4.07, "resistivity_times_mean_free_path_along_best_axis_1e-16_ohm_m2": 9.88, "resistivity_times_mean_free_path_along_worst_axis_1e-16_ohm_m2": 14.1, "spin_polarisation_of_current_percent": -12}, "ground_state": {"method": "r²SCAN", "program": "dft", "energy_above_hull_meV_per_atom": 31, "magnetic_order": "ferromagnetic"}, "notes_on_the_results": {"notes": ["The plasma frequency is 4.07 eV in the ab plane and 3.22 along c, with a root mean square of 3.81.", "The resistivity times λ is 9.88 × 10⁻¹⁶ Ω m² in the ab plane and 14.1 along c, with a harmonic mean of 11.0.", "The mean plasma frequency is 2.52 eV for the majority spin and 2.85 eV for the minority spin, which add in squares. In these sums the two spins have 0.66 and 0.43 states per eV and atom, with root-mean-square velocities of 2.37 and 3.30 × 10⁵ m/s. With one relaxation time, the current's spin polarisation is 12%, in favour of the minority spin."]}, "run_times": {"this_property": ["r²SCAN single point with band energies, 75 runs (16 atoms, 1,152 k-points, spin-polarised): from 52 s (bands at 194 k-points) to 4.0 min (bands at 273 k-points) on 16 vCPUs, summing to 3.0 h.", "BoltzTraP2, band interpolation and Boltzmann transport, 5 runs (16 atoms, 33 bands): from 9 s (40 irreducible k-points) to 24 s (1,404 irreducible k-points) on 4 vCPUs, summing to 70 s.", "BoltzTraP2, band interpolation and Boltzmann transport, 2 runs (16 atoms, 33 bands): 87 s (3,672 irreducible k-points) and 11 min (10,115 irreducible k-points) on 32 vCPUs.", "Together these used 54 vCPU-hours."]}}